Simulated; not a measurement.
{"formula": "NbSeSBr2", "space_group": "P-1", "property": "effective masses", "method": {"name": "r²SCAN+rVV10 without spin–orbit coupling or phonons, as the bare bands' conductivity masses, averaged over each edge's carriers at 300 K", "program": "The DFT code and BoltzTraP2 26.3.1", "known_error": "In our tests against HSE06 with spin–orbit coupling, r²SCAN's mean masses were 8% off for the electrons of 12 semiconductors and 13% off for the holes of nine, which were mostly too light."}, "notes": ["A carrier's mass is the harmonic mean over directions.", "The distance to the next band is the least at one k-point, among the states within 0.1 eV of the edge.", "Coordinates of k are in the reciprocal axes of the conventional cell.", "The remaining notes are on the crystal's structure and ground state.", "The gap in r²SCAN+rVV10 is typically 20 to 30% too narrow, by our tests."], "caution": "Some of these results are doubtful; see the notes after them.", "structure": {"cell": {"a": 6.636, "b": 6.645, "c": 7.441, "alpha": 90.67, "beta": 112.4, "gamma": 120.12}, "sites": [["Nb", "2i", 0.1263, 0.3762, 0.0005], ["Se", "2i", 0.1612, 0.5709, 0.329], ["S", "2i", 0.2087, 0.7425, 0.8785], ["Br", "2i", 0.2417, 0.0882, 0.23], ["Br", "2i", 0.346, 0.3184, 0.7701]], "relaxed_in": "r²SCAN+rVV10", "starting_structure": "a calculated one, made by putting other elements into a structure from the Materials Project or the Crystallography Open Database and relaxing it with the learned potential PET-OMat"}, "values": {"electron_mass_mₑ": 1.8, "electron_masses_by_direction_mₑ": {"at 15° from [110]": 0.87, "at 16° from c": 3.6, "at 13° from [1−11]": 4.4}, "electron_mass_within_layers_mₑ": 1.5, "electron_density_of_states_mass_mₑ": 4.3, "effective_density_of_conduction_states_at_300_K_per_cm3": 2.3e+20, "conduction_bottom_at": "Γ", "distance_to_the_next_conduction_band_eV": 0.33, "hole_mass_mₑ": 2.5, "hole_masses_by_direction_mₑ": {"at 3° from c": 1.2, "at 23° from a": 4.5, "at 8° from the normal to the ac plane": 7.5}, "hole_mass_within_layers_mₑ": 4.2, "hole_density_of_states_mass_mₑ": 4.0, "effective_density_of_valence_states_at_300_K_per_cm3": 2e+20, "valence_top_at": "near k = (−0.42, 0.37, 0.5)", "distance_to_the_next_valence_band_eV": 0.79}, "ground_state": {"method": "r²SCAN+rVV10", "program": "dft", "energy_above_hull_meV_per_atom": 2, "magnetic_order": "none"}, "notes_on_the_results": {"notes": ["HSE06 puts the conduction bottom at zone-boundary point k = (0.5, −0.5, 0), so the electrons' masses may differ from these."]}, "run_times": {"this_property": ["r²SCAN+rVV10 single point with band energies, 5 runs (10 atoms, 48 k-points): from 7 s (bands at 141 k-points) to 14 s (bands at 320 k-points) on 16 vCPUs, summing to 59 s.", "r²SCAN+rVV10 single point with band energies (10 atoms, 48 k-points, bands at 2 k-points): 7 s on 4 vCPUs (AMD EPYC).", "BoltzTraP2, band interpolation and Boltzmann transport (10 atoms, 4 bands, 673 irreducible k-points): 13 s on 4 vCPUs (AMD EPYC).", "Together these used 17 vCPU-minutes."]}}